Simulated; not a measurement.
{"formula": "Sr2YRuO6", "space_group": "Fm-3m", "property": "Mössbauer parameters", "of": {"nucleus": "99Ru"}, "method": {"name": "r²SCAN", "program": "dft", "known_error": "In our tests its isomer shifts missed 11 measured ones by 0.06 mm/s on average, of a range of 1.9."}, "notes": ["The parameters are for atoms at rest. Velocities are for the γ ray of 89.4 keV. The coupling is eQVzz, for the excited level's tabulated quadrupole moment Q of +231 mb (Stone, IAEA, INDC(NDS)-0833, 2021).", "The hyperfine field rests on the calculated magnetic order, leaves out its orbital and dipolar parts, which can be as large, and isn't given as a value. In our tests on two oxides, with parallel spins, it was 0.9 and 2.9 times the measured one.", "The isomer shift is against Ru metal, from the density at the nucleus by a straight line that is fitted to the measured shifts of 11 sites. Four of those are complex ions, which we calculated in salts of our own choice. We haven't compared this nucleus's calculated couplings with measured ones.", "The gradients are those of the magnetic state, whose order, uneven filling of the orbitals or slight distortion can give a site a gradient or an asymmetry that the structure's symmetry forbids.", "The gradient at Ru depends on how its open d shell is filled, which spin–orbit coupling, left out here, can change. In our tests on four salts of Fe with nearly degenerate d orbitals, the splittings were mostly 1.6 to 3 times too large.", "The remaining notes are on the crystal's structure and ground state.", "r²SCAN can choose the wrong magnetic order, or give one to a crystal that really has none."], "caution": "The crystal's structure or ground state is in some doubt; see the notes after the results.", "structure": {"cell": {"a": 8.223}, "sites": [["Sr", "8c", 0.25, 0.25, 0.25], ["Y", "4a", 0, 0, 0], ["Ru", "4b", 0.5, 0.5, 0.5], ["O", "24e", 0.265, 0, 0]], "relaxed_in": "r²SCAN", "starting_structure": "a guess, made by putting other elements into a known structure and scaling its cell"}, "values": {"sites": {"Ru": {"isomer_shift_mm_per_s": 0.15, "quadrupole_coupling_mm_per_s": -0.01, "Vzz_1e21_V_per_m2": -0.179, "asymmetry": 0, "Vzz_axis": "along ⟨100⟩ (towards a neighbouring O)", "contact_hyperfine_field_T": null}}}, "ground_state": {"method": "r²SCAN", "program": "dft", "energy_above_hull_meV_per_atom": 38, "magnetic_order": "antiferromagnetic"}, "notes_on_the_results": {"notes": ["At Ru the calculation gives a contact hyperfine field of size 50.2 T.", "By Löwdin's projections, Ru's d orbitals hold 5.91 electrons, and dxy + dx²−y² − (dxz + dyz)/2 − dz² is −0.01, with z along the axis of Vzz. These counts move charge from anions to cations, so they compare only between sites with like neighbours, and to about 0.03 electron. A positive imbalance makes Vzz more positive, but uneven p orbitals, which aren't counted, often outweigh it.", "The structure's symmetry would allow no gradient at Ru, but the magnetic order, or a distortion too slight to be shown, breaks that symmetry.", "The remaining notes are on the crystal's structure and ground state.", "The crystal lies 38 meV per atom above another structure of this formula, one from the Materials Project in space group P2_1/c.", "Without a U, the gap in r²SCAN of a compound with moments on an open d shell can be several times too narrow.", "The ground state leaves out spin–orbit coupling, which is strong on Ru, and can change or remove the moments, and with them the order and any gap."]}, "run_times": {"this_property": ["r²SCAN single point with electric field gradients (20 atoms, 150 k-points, spin-polarised): 19 s on 16 vCPUs (AMD EPYC).", "r²SCAN single point (20 atoms, 150 k-points, spin-polarised): 17 s on 16 vCPUs (AMD EPYC).", "Together these used 9.6 vCPU-minutes."]}}